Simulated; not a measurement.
{"formula": "HfSbH", "space_group": "P-6m2", "property": "spin–orbit splittings at the band edges", "method": {"name": "r²SCAN with spin–orbit coupling", "program": "dft", "known_error": "In our tests on 11 semiconductors with no atom heavier than tellurium, r²SCAN's split-off energies were typically 5% under the measured ones (in Carrier and Wei, arXiv:cond-mat/0403409), while its gaps are usually too narrow, and its spin splittings have had only one test against measurement (Sakano et al., arXiv:1205.3005)."}, "notes": ["The bands, and so the gap, were made self-consistent with spin–orbit coupling, with no atom moved.", "The remaining notes are on the crystal's structure and ground state.", "With spin–orbit coupling a gap in r²SCAN is usually too narrow, so it needn't be nearer the real one than the gap without."], "caution": "The crystal's structure or ground state is in some doubt; see the notes after the results.", "structure": {"cell": {"a": 3.75, "c": 3.932}, "sites": [["Hf", "1a", 0, 0, 0], ["Sb", "1d", "1/3", "2/3", 0.5], ["H", "1e", "2/3", "1/3", 0]], "relaxed_in": "r²SCAN", "starting_structure": "a calculated one from the Open Quantum Materials Database"}, "values": {"r²SCAN_gap_without_the_coupling_eV": 0.11, "r²SCAN_gap_with_the_coupling_eV": 0.0}, "ground_state": {"method": "r²SCAN", "program": "dft", "energy_above_hull_meV_per_atom": 0, "magnetic_order": "none"}, "notes_on_the_results": {"notes": ["With the coupling any gap is under 0.05 eV in this functional, so there are no band edges to tell of.", "The remaining notes are on the crystal's structure and ground state.", "In r²SCAN, a gap as narrow as this crystal's is often half the real one, or less."]}, "run_times": {"this_property": ["r²SCAN+SOC single point with band energies (3 atoms, 7×7×7 k-mesh, with a search for the band edges over many further k-points): 14 s on 4 vCPUs (Intel Xeon)."]}}